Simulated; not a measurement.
{"film": "amorphous In–Ga oxide (In:Ga = 1:2)", "defect": "one H in an oxygen vacancy", "method": "Plane-wave PAW DFT in VASP 6.6.1, with the potentials In_d, Ga_d_GW, Zn, O and H, at 450 eV, in a periodic amorphous cell of about 72 metal atoms, made self-consistent at the one k-point (¼, ¼, ¼). Each run begins with a rough one in PBEsol, which in a charged cell gives a BRMIX warning, as it starts from neutral atoms. Every run is a single point at a structure that r²SCAN relaxed in our DFT code, in a cell that a learned potential had quenched. A defect's structure is a minimum from a search about one site. It needn't be the lowest there, nor its charge the stable one. The cell has one defect for about 100 O, and a uniform background cancels any charge. Its O are matched to the perfect film's by the least movement, which also names any vacant site, and a distance from the defect is from the nearest of that site and its H. r²SCAN and LAK are meta-GGAs, and HSE06 is a screened hybrid. A quadrupole coupling, as NMR sees it, is C_Q = eQV_zz/h, where V_zz is the largest principal value in size of the electric field gradient at the nucleus, with the atoms at rest and no spin. η is that tensor's asymmetry, from 0 to 1, and near 1 the sign of C_Q means little. Q is 2.85783 for ²H, −25.58 for ¹⁷O, 772 for ¹¹⁵In, 107 for ⁷¹Ga and 122 for ⁶⁷Zn, in mb (Pyykkö, Mol. Phys. 116, 1328, 2018), the last good to 8%. The cores are frozen, so their polarisation is left out. The atoms described are any H, any hydroxyl's O, the nearest metal to any H on metal and, where electrons are trapped, the nearby metal or pair of metals whose spheres gain most s electrons in r²SCAN. Beside an H, those must also match the metals that hold the electrons in our DFT code. If that leaves no O or no metal, the most changed one is added, which is that within 4 Å whose 1s level the defect moves most, up or down. In, Ga and Zn count as bonded to O within 2.65, 2.35 and 2.5 Å, and to H within 2.45, 2.2 and 2.25, and H to O within 1.3.", "film's_making": "The film is modelled by 8 cubic, periodic and stoichiometric cells of 180 atoms, with no surface and no hydrogen of their own. A learned potential cooled each from a melt, at 10 K/ps from 1,900 to 700 K, at no pressure. r²SCAN relaxed the cells to zero pressure, though a cube keeps a shear stress of about 1 GPa, and aged them: it put a vacancy (neutral, and +2) or a proton at each O, or a hydride beside each metal atom, relaxed, undid that and relaxed again, and kept any form that was over 0.04 eV lower with no O–O or metal–metal bond. A wider search can still find lower ones. A sputtered or ALD film isn't made so, and its structure may differ.", "known_errors": "Against PySCF's r²SCAN with all electrons in 11 small molecules, the gradients at In, Ga and Zn were on average 10 to 12% too small with the usual potentials, and 2 to 4% with semicore ones, which free the next s and p shells. With either they were about 4% too small at O, and 3% too large at H. In four cells of amorphous InGaZnO₄, semicore potentials raised In's by 10%, Ga's by 9% and Zn's by 4%. No value here is corrected for that. In five defects' cells with the usual potentials, a cutoff of 600 eV or four k-points moved an element's in r²SCAN by under 1% on average. No larger cell was tried, and no second code has repeated a film.", "lab_check": "Against seven measured couplings of Zn, Ga and O in crystalline oxides and hydroxides, r²SCAN's median miss was 20%, which misses our bar of 15%, LAK's 20% and HSE06's 18%. r²SCAN's were 20 to 26% too small at three Ga, 43% at the one Zn, and up to 17% too large at three O. With semicore potentials, which we tried afterwards, its median miss was 18%. We found none at In or H, or in a film.", "series": "Quadrupole couplings: single H atoms in oxygen vacancies in amorphous In–Ga oxide (In:Ga = 1:2)", "cell": {"name": "cell 3, site 99", "atoms_with_no_defect": "In24 Ga48 O108", "side_Å": 12.97, "film's_density_g/cm³": 5.82}, "charge": "+1", "hydrogen_is": "H on metal", "metals_about_the_vacant_site_in_the_perfect_film": "Ga3", "atoms_within_4_Å_of_the_defect_or_described_below,_by_their_numbers_in_this_cell,_xyz_in_Å": "the vacant site: -0.48 0.17 -0.14; H 179: 0.00 0.00 0.00; Ga 62: 0.71 -1.28 -0.62; Ga 30: -0.13 2.02 -0.14; O 72: -1.91 1.38 -0.36; Ga 59: -2.83 0.52 0.97; O 138: 2.40 -0.56 -0.99; O 173: -1.69 -0.19 2.24; O 75: 1.81 0.16 1.99; O 152: 1.77 2.16 -0.01; O 78: -0.24 -1.92 -2.07; Ga 61: 2.76 0.60 0.43; O 168: -0.35 2.67 1.55; O 132: 1.07 -2.84 0.30; In 3: 0.01 1.12 2.88; O 156: -0.28 3.00 -1.70; O 109: -1.97 -2.77 0.07; O 136: -1.11 0.89 -3.32; In 7: -2.29 2.21 -2.24; O 139: -3.91 -0.77 0.13; Ga 58: -2.02 -2.69 -1.80; O 172: 1.60 -0.12 -3.59", "nuclei": [{"nucleus": "²H of atom 179", "is": "an H on metal", "neighbours_(and_how_many_O_each_metal_has)": "Ga at 1.59 Å (3 O), Ga at 2.03 Å (4 O); nearest O at 2.39 and 2.66 Å", "C_Q_MHz": {"r²SCAN": 0.081, "LAK": 0.085, "HSE06": 0.083}, "η": {"r²SCAN": 0.11, "LAK": 0.1, "HSE06": 0.12}}, {"nucleus": "¹⁷O of atom 156", "is": "the most changed O within 4 Å", "neighbours_(and_how_many_O_each_metal_has)": "Ga at 1.80 Å (4 O), Ga at 1.85 Å (4 O), In at 2.22 Å (6 O)", "from_the_defect_Å": 3.24, "in_the_perfect_film": "Ga at 1.81 Å (4 O), Ga at 1.83 Å (4 O), In at 2.21 Å (5 O)", "moved_from_there_Å": 0.09, "in_the_perfect_film_in_r²SCAN": {"C_Q_MHz": -4.7, "η": 0.89}, "C_Q_MHz": {"r²SCAN": -4.03, "LAK": -3.77, "HSE06": -4.21}, "η": {"r²SCAN": 0.9, "LAK": 0.82, "HSE06": 0.94}}, {"nucleus": "⁷¹Ga of atom 62", "is": "the nearest metal to an H on metal", "neighbours": "O at 1.84, 1.86 and 1.88 Å; H at 1.59 Å; nearest metal Ga at 2.97 Å", "from_the_defect_Å": 1.59, "in_the_perfect_film": "O at 1.85, 1.85, 1.85 and 1.88 Å; nearest metal Ga at 3.08 Å", "moved_from_there_Å": 0.14, "in_the_perfect_film_in_r²SCAN": {"C_Q_MHz": 16.7, "η": 0.41}, "C_Q_MHz": {"r²SCAN": -17.7, "LAK": -17.5, "HSE06": -18.0}, "η": {"r²SCAN": 0.77, "LAK": 0.78, "HSE06": 0.78}}], "other_atoms_within_4_Å": {"columns": "the atom (and its neighbours), its distance from the defect in Å, C_Q in MHz in the perfect film in r²SCAN, the same here in r²SCAN, LAK and HSE06, and η here in r²SCAN", "rows": ["Ga 30 (4 O and 1 H, was 4 O) 1.89 -18.3 30.0 30.1 31.0 0.16", "O 72 (InGa2, was In2Ga) 1.89 5.41 5.71 5.28 5.94 0.45", "Ga 59 (4 O) 2.62 22.6 13.7 13.7 14.3 0.31", "O 138 (Ga3) 2.66 4.51 4.36 4.08 4.54 0.37", "O 173 (InGa2) 2.69 4.97 5.61 5.25 5.83 0.42", "O 75 (InGa2) 2.70 4.61 4.65 4.34 4.86 0.46", "O 152 (InGa2) 2.79 4.70 5.44 5.14 5.63 0.37", "O 78 (Ga3) 2.84 6.00 6.04 5.64 6.25 0.20", "Ga 61 (5 O) 2.86 12.9 16.0 16.1 16.4 0.47", "O 168 (In2Ga) 3.02 5.56 5.54 5.23 5.74 0.17", "O 132 (InGa2) 3.05 6.17 6.09 5.67 6.34 0.51", "In 3 (5 O, was 6 O) 3.08 400 -387 -384 -410 0.62", "O 109 (InGa2) 3.30 4.59 5.26 4.88 5.49 0.45", "O 136 (In2Ga) 3.32 5.23 4.88 4.48 5.14 0.43", "In 7 (6 O, was 5 O) 3.44 -118 -148 -148 -156 0.65", "O 139 (InGa2) 3.56 6.10 6.46 6.05 6.68 0.58", "Ga 58 (5 O) 3.64 -14.4 -17.1 -17.3 -17.7 0.29", "O 172 (InGa2) 3.94 5.54 5.61 5.23 5.83 0.43"]}, "run_times": ["r²SCAN ground state, with core levels and field gradients, in VASP, 2 runs (180 atoms): 724 to 1,068 s each on 16 vCPUs (AMD EPYC, Intel Xeon).", "LAK ground state, with core levels and field gradients, in VASP (180 atoms): 1,238 s on 16 vCPUs (AMD EPYC).", "HSE06 ground state, with core levels and field gradients, in VASP (180 atoms): 4,074 s on 16 vCPUs (AMD EPYC)."]}